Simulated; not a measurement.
{"formula": "InSb", "space_group": "P6_3mc", "property": "point defect", "of": {"defect": "Zr on In's site"}, "method": {"name": "HSE06 supercell at one k-point, with the atoms held where r²SCAN+rVV10 left them after a search in PBEsol, and corrected for its size", "program": "VASP 6.6.1, with our DFT code for the band gap and the permittivities, and pydefect 0.10.1 for the correction", "known_error": "Twenty donors' levels were 0.13 eV from measured ones on average, but the eight deeper than 0.1 eV were 0.3 off and the worst 1.2."}, "notes": ["Charges from +1 to −1 were calculated, in a supercell of 48 atoms whose images lie 11.9 Å apart. There, at one mean-value k-point, away from Γ, VASP relaxed nine defect structures with PBEsol, and then, with r²SCAN+rVV10, the best at each charge that the defect held. A relaxation stops, often at its first step in the second functional, once it is predicted to gain under 4 meV more in the first or 8 meV in the second, and that gain is counted. One that runs out of steps may have up to 50 meV left. The size correction (after Kumagai and Oba) uses a static permittivity of 14.0 to 15.3 by axis, from our DFT code's perturbation theory with r²SCAN. That functional gives this crystal a direct gap of only 0.14 eV, so the permittivity is a rough one, from a coarse k-mesh that avoids the points of high symmetry.", "Where Zr has a partly filled d or f shell, its levels are less sure, since its structures and spins are r²SCAN's, and a hybrid too can misplace such a shell.", "A shallow level's depth isn't the hybrid's own, since the model takes its mass and permittivity from the study in r²SCAN.", "The remaining notes are on the crystal's structure and ground state.", "A real form can lie above another if it is made at high pressure or temperature. DFT can also misrank two forms, as r²SCAN puts rutile above anatase, and hcp Co above bcc.", "With spin–orbit coupling a gap in r²SCAN+rVV10 is usually too narrow, so it needn't be nearer the real one than the gap without."], "caution": "Some of these results are doubtful; see the notes after them.", "structure": {"cell": {"a": 4.597, "c": 7.575}, "sites": [["In", "2b", "1/3", "2/3", 0], ["Sb", "2b", "1/3", "2/3", 0.3737]], "relaxed_in": "r²SCAN+rVV10", "starting_structure": "a calculated one from the Materials Project"}, "values": {"host_band_gap_eV": 0.37, "stable_charges": [1, 0], "transition_levels": [{"charges": "+1/0", "above_valence_band_eV": 0.37, "below_conduction_band_eV": 0.0, "kind": "shallow donor"}]}, "ground_state": {"method": "r²SCAN+rVV10", "program": "our DFT code", "energy_above_hull_meV_per_atom": 9, "magnetic_order": "none"}, "notes_on_the_results": {"notes": ["VASP then ran HSE06 on two of the defect's structures and on the perfect cell, with the atoms held. Those are the states that were stable in r²SCAN or might become so, and the hybrid hasn't tested any other charge. The valence-band top is the perfect cell's highest level, moved by r²SCAN's step from its k-point to the true top, and the gap of 0.4 eV is HSE06's by our DFT code. Spin–orbit coupling is left out, and may narrow that gap by up to a few tenths of an eV.", "As the Fermi level rises through the gap, the defect's charge goes from +1 to 0. (+1/0) is shallow: no deeper state of its electron was found, and a hydrogen-like model with a calculated band mass of 0.047 free-electron masses binds it by under 0.01 eV. No negative state was found to be stable in the gap.", "Counting from the valence-band top, the study from r²SCAN+rVV10's energies, in the same gap, has (+1/0) shallow, under 0.01 eV from the conduction-band bottom by a hydrogen-like model.", "At a charge of +1, it has 4 Sb at 2.83 Å, where In had 4 Sb at 2.82 Å.", "With so narrow a gap in r²SCAN the bands are far from parabolic, so the band mass is rough, and so is a shallow level's depth. Only the nearest neighbours are listed, so longer bonds may be left out.", "The remaining notes are on the crystal's structure and ground state.", "The crystal lies 9 meV per atom above another structure of this formula, a measured one (COD 9008853) in space group F-43m.", "In r²SCAN+rVV10, a gap as narrow as this crystal's is often half the real one, or less."]}, "run_times": {"this_property": ["Our DFT code, r²SCAN single point, 2 runs (4 atoms): 12 s (75 k-points) and 14 s (320 k-points) on 4 vCPUs (Intel Xeon).", "Our DFT code, r²SCAN single point with band energies, 3 runs (4 atoms, 196 k-points): from 5 s (bands at 4 k-points) to 25 s (bands at 90 k-points) on 4 vCPUs, summing to 43 s.", "Our DFT code, HSE06 single point (4 atoms, 144 k-points): 15 s on 16 vCPUs (AMD EPYC).", "Our DFT code, HSE06 single point with band energies, 2 runs (4 atoms, 144 k-points, bands at 3 k-points): 29 to 39 s each on 16 vCPUs.", "Our DFT code, r²SCAN DFPT permittivity and Born charges with their ground state (4 atoms, 75 k-points): 98 s on 4 vCPUs (AMD EPYC).", "Our DFT code, r²SCAN DFPT Γ-point phonons with their ground state (4 atoms, 75 k-points): 3.7 min on 4 vCPUs (AMD EPYC).", "pydefect, finite-size charge corrections, 16 runs: 2 to 3 s each on 4 vCPUs, summing to 41 s.", "Its runs, timed or not, include those on the perfect crystal, and the semilocal search for the defect's structures."]}}